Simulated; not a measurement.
{"series": "Core levels after adsorption of compounds of W on bare RuAl(110)", "what_changes": "the ligands", "about": "These values are gathered from the members' own records, and the series may have further members that aren't given here. A pair of members is compared in the methods that have both. The methods disagree on it if two put it in opposite orders, each by more than any stated margin, and it's otherwise too close to tell if one is within that margin. Signs are counted likewise. A percentage is null where the mean size is within the margin. Agreement between methods doesn't show that they're right.", "quantities": [{"quantity": "W 4f7/2 binding energy from the Fermi level, in eV", "methods_and_checks": ["Plane-wave PAW DFT in VASP 6.6.1, as the difference of total energies with and without a core hole, corrected on a surface for the hole's periodic images. Each functional takes the same structure, which r²SCAN+rVV10 in our DFT code relaxed, mostly from a learned potential's proposal. Each element's binding energies are tied to one measured line, so the functionals' agreement on their size shows little, and it's their changes between members that test them. The runs have a frozen core, and on our test molecules r²SCAN's 2p shifts of Al, Si, P and S were on average 6 to 7% larger than all-electron PySCF's, by up to 0.6 eV, and some metals' were off by as large a share or more. A small shift whose initial- and final-state parts nearly cancel can be off by a larger one. A member with unlike atoms of an element gives the sort that its note names. Unless the quantity names an element, that atom can be of another element from one member to the next, as the one that binds comes first. Outside metals each face has its own zero, its vacuum level, so a change of binding energy between faces includes that of their potentials, and spectra wouldn't show it as it stands. Members can differ in their site and coverage, and their own records have the known errors."], "members": [{"member": "WOCl4", "note": "4f7/2 of W in WOCl4, bonded to O and 4 Cl, and to 2 Ru of the surface; its sort is unchecked against measurements", "r²SCAN": 32.92, "RPBE": 32.8, "PBEsol": 32.77}, {"member": "WCl5", "note": "4f7/2 of W in WCl5, bonded to 5 Cl, and to Al of the surface; its own record has a doubt; its sort is unchecked against measurements", "r²SCAN": 32.31, "RPBE": 32.21, "PBEsol": 32.21}, {"member": "WF6", "note": "4f7/2 of W in WF6, bonded to 6 F, and to Ru of the surface; its own record has a doubt; its sort is unchecked against measurements", "r²SCAN": 34.01, "RPBE": 33.88, "PBEsol": 33.85}, {"member": "WCl6", "note": "4f7/2 of W in WCl6, bonded to 6 Cl; its sort is unchecked against measurements", "r²SCAN": 32.71, "RPBE": 32.62, "PBEsol": 32.61}, {"member": "W(CO)6", "note": "4f7/2 of W in W(CO)6, bonded to 6 C, and to 2 Al of the surface; its sort is unchecked against measurements", "r²SCAN": 31.15, "RPBE": 31.19, "PBEsol": 31.16}], "agreement": {"margin": 0.1, "all methods": {"on_each_member's_sign": {"agree": 5, "disagree": 0}, "on_each_pair's_order": {"agree": 10, "disagree": 0}}, "RPBE against r²SCAN": {"on_each_member's_sign": {"agree": 5, "disagree": 0}, "on_each_pair's_order": {"agree": 10, "disagree": 0}, "mean_difference": -0.08, "mean_absolute_difference_as_percent_of_the_mean_size": 0.3, "mean_absolute_difference_in_changes_between_members_as_percent_of_their_mean_size": 5.8}, "PBEsol against r²SCAN": {"on_each_member's_sign": {"agree": 5, "disagree": 0}, "on_each_pair's_order": {"agree": 10, "disagree": 0}, "mean_difference": -0.1, "mean_absolute_difference_as_percent_of_the_mean_size": 0.3, "mean_absolute_difference_in_changes_between_members_as_percent_of_their_mean_size": 6.2}}}, {"quantity": "shift of the named atom's line from the free molecule's, in eV", "methods_and_checks": ["Plane-wave PAW DFT in VASP 6.6.1, as the difference of total energies with and without a core hole, corrected on a surface for the hole's periodic images. Each functional takes the same structure, which r²SCAN+rVV10 in our DFT code relaxed, mostly from a learned potential's proposal. Each element's binding energies are tied to one measured line, so the functionals' agreement on their size shows little, and it's their changes between members that test them. The runs have a frozen core, and on our test molecules r²SCAN's 2p shifts of Al, Si, P and S were on average 6 to 7% larger than all-electron PySCF's, by up to 0.6 eV, and some metals' were off by as large a share or more. A small shift whose initial- and final-state parts nearly cancel can be off by a larger one. A member with unlike atoms of an element gives the sort that its note names. Unless the quantity names an element, that atom can be of another element from one member to the next, as the one that binds comes first. Outside metals each face has its own zero, its vacuum level, so a change of binding energy between faces includes that of their potentials, and spectra wouldn't show it as it stands. Members can differ in their site and coverage, and their own records have the known errors."], "members": [{"member": "WOCl4", "note": "4f7/2 of W in WOCl4, bonded to O and 4 Cl, and to 2 Ru of the surface; counted from free WOCl4's W bonded to O and 4 Cl; its sort is unchecked against measurements", "r²SCAN": -5.22, "RPBE": -5.03, "PBEsol": -4.84}, {"member": "WF6", "note": "4f7/2 of W in WF6, bonded to 6 F, and to Ru of the surface; counted from free WF6's W bonded to 6 F; its own record has a doubt; its sort is unchecked against measurements", "r²SCAN": -7.12, "RPBE": -6.71, "PBEsol": -6.53}, {"member": "WCl6", "note": "4f7/2 of W in WCl6, bonded to 6 Cl; counted from free WCl6's W bonded to 6 Cl; its sort is unchecked against measurements", "r²SCAN": -5.71, "RPBE": -5.44, "PBEsol": -5.21}], "agreement": {"margin": 0.1, "all methods": {"on_each_member's_sign": {"agree": 3, "disagree": 0}, "on_each_pair's_order": {"agree": 3, "disagree": 0}}, "RPBE against r²SCAN": {"on_each_member's_sign": {"agree": 3, "disagree": 0}, "on_each_pair's_order": {"agree": 3, "disagree": 0}, "mean_difference": 0.29, "mean_absolute_difference_as_percent_of_the_mean_size": 4.8, "mean_absolute_difference_in_changes_between_members_as_percent_of_their_mean_size": 11.6}, "PBEsol against r²SCAN": {"on_each_member's_sign": {"agree": 3, "disagree": 0}, "on_each_pair's_order": {"agree": 3, "disagree": 0}, "mean_difference": 0.49, "mean_absolute_difference_as_percent_of_the_mean_size": 8.1, "mean_absolute_difference_in_changes_between_members_as_percent_of_their_mean_size": 11.1}}}, {"quantity": "Cl 2p3/2 binding energy from the Fermi level, in eV", "methods_and_checks": ["Plane-wave PAW DFT in VASP 6.6.1, as the difference of total energies with and without a core hole, corrected on a surface for the hole's periodic images. Each functional takes the same structure, which r²SCAN+rVV10 in our DFT code relaxed, mostly from a learned potential's proposal. Each element's binding energies are tied to one measured line, so the functionals' agreement on their size shows little, and it's their changes between members that test them. The runs have a frozen core, and on our test molecules r²SCAN's 2p shifts of Al, Si, P and S were on average 6 to 7% larger than all-electron PySCF's, by up to 0.6 eV, and some metals' were off by as large a share or more. A small shift whose initial- and final-state parts nearly cancel can be off by a larger one. A member with unlike atoms of an element gives the sort that its note names. Unless the quantity names an element, that atom can be of another element from one member to the next, as the one that binds comes first. Outside metals each face has its own zero, its vacuum level, so a change of binding energy between faces includes that of their potentials, and spectra wouldn't show it as it stands. Members can differ in their site and coverage, and their own records have the known errors."], "members": [{"member": "WOCl4", "note": "2p3/2 of Cl in WOCl4, bonded to W, and to Al and Ru of the surface; its sort is unchecked against measurements", "r²SCAN": 198.51, "RPBE": 198.58, "PBEsol": 198.64}, {"member": "WCl5", "note": "2p3/2 of Cl in WCl5, bonded to W, and to Ru of the surface; its own record has a doubt; its sort is unchecked against measurements", "r²SCAN": 198.54, "RPBE": 198.6, "PBEsol": 198.68}, {"member": "WCl6", "note": "2p3/2 of Cl in WCl6, bonded to W, and to Al and 2 Ru of the surface; its sort is unchecked against measurements", "r²SCAN": 199.41, "RPBE": 199.44, "PBEsol": 199.51}], "agreement": {"margin": 0.1, "all methods": {"on_each_member's_sign": {"agree": 3, "disagree": 0}, "on_each_pair's_order": {"agree": 2, "disagree": 0, "too_close_to_tell": 1}}, "RPBE against r²SCAN": {"on_each_member's_sign": {"agree": 3, "disagree": 0}, "on_each_pair's_order": {"agree": 2, "disagree": 0, "too_close_to_tell": 1}, "mean_difference": 0.0533, "mean_absolute_difference_as_percent_of_the_mean_size": 0.0, "mean_absolute_difference_in_changes_between_members_as_percent_of_their_mean_size": 4.4}, "PBEsol against r²SCAN": {"on_each_member's_sign": {"agree": 3, "disagree": 0}, "on_each_pair's_order": {"agree": 2, "disagree": 0, "too_close_to_tell": 1}, "mean_difference": 0.123, "mean_absolute_difference_as_percent_of_the_mean_size": 0.1, "mean_absolute_difference_in_changes_between_members_as_percent_of_their_mean_size": 4.4}}}, {"quantity": "O 1s binding energy from the Fermi level, in eV", "methods_and_checks": ["Plane-wave PAW DFT in VASP 6.6.1, as the difference of total energies with and without a core hole, corrected on a surface for the hole's periodic images. Each functional takes the same structure, which r²SCAN+rVV10 in our DFT code relaxed, mostly from a learned potential's proposal. Each element's binding energies are tied to one measured line, so the functionals' agreement on their size shows little, and it's their changes between members that test them. The runs have a frozen core, and on our test molecules r²SCAN's 2p shifts of Al, Si, P and S were on average 6 to 7% larger than all-electron PySCF's, by up to 0.6 eV, and some metals' were off by as large a share or more. A small shift whose initial- and final-state parts nearly cancel can be off by a larger one. A member with unlike atoms of an element gives the sort that its note names. Unless the quantity names an element, that atom can be of another element from one member to the next, as the one that binds comes first. Outside metals each face has its own zero, its vacuum level, so a change of binding energy between faces includes that of their potentials, and spectra wouldn't show it as it stands. Members can differ in their site and coverage, and their own records have the known errors."], "members": [{"member": "WOCl4", "note": "1s of O in WOCl4, bonded to W, and to Al and Ru of the surface; its sort is unchecked against measurements", "r²SCAN": 530.79, "RPBE": 530.81, "PBEsol": 531.01}, {"member": "W(CO)6", "note": "1s of O in W(CO)6, bonded to C, and to Ru of the surface; the mean of 3 at 530.90 and 1 at 532.13 in r²SCAN; its sort is unchecked against measurements", "r²SCAN": 531.21, "RPBE": 531.22, "PBEsol": 531.38}], "agreement": {"margin": 0.1, "all methods": {"on_each_member's_sign": {"agree": 2, "disagree": 0}, "on_each_pair's_order": {"agree": 1, "disagree": 0}}, "RPBE against r²SCAN": {"on_each_member's_sign": {"agree": 2, "disagree": 0}, "on_each_pair's_order": {"agree": 1, "disagree": 0}, "mean_difference": 0.015, "mean_absolute_difference_as_percent_of_the_mean_size": 0.0, "mean_absolute_difference_in_changes_between_members_as_percent_of_their_mean_size": 2.4}, "PBEsol against r²SCAN": {"on_each_member's_sign": {"agree": 2, "disagree": 0}, "on_each_pair's_order": {"agree": 1, "disagree": 0}, "mean_difference": 0.195, "mean_absolute_difference_as_percent_of_the_mean_size": 0.0, "mean_absolute_difference_in_changes_between_members_as_percent_of_their_mean_size": 11.9}}}, {"quantity": "shift from the substrate's own line, of a surface atom that the species has changed, in eV", "methods_and_checks": ["Plane-wave PAW DFT in VASP 6.6.1, as the difference of total energies with and without a core hole, corrected on a surface for the hole's periodic images. Each functional takes the same structure, which r²SCAN+rVV10 in our DFT code relaxed, mostly from a learned potential's proposal. Each element's binding energies are tied to one measured line, so the functionals' agreement on their size shows little, and it's their changes between members that test them. The runs have a frozen core, and on our test molecules r²SCAN's 2p shifts of Al, Si, P and S were on average 6 to 7% larger than all-electron PySCF's, by up to 0.6 eV, and some metals' were off by as large a share or more. A small shift whose initial- and final-state parts nearly cancel can be off by a larger one. A member with unlike atoms of an element gives the sort that its note names. Unless the quantity names an element, that atom can be of another element from one member to the next, as the one that binds comes first. Outside metals each face has its own zero, its vacuum level, so a change of binding energy between faces includes that of their potentials, and spectra wouldn't show it as it stands. Members can differ in their site and coverage, and their own records have the known errors."], "members": [{"note": "3d5/2 of surface Ru bonded to 6 Al and 4 Ru, and to O of the species; its sort is unchecked against measurements", "RPBE": 0.02, "PBEsol": 0.04}, {"note": "3d5/2 of surface Ru bonded to 6 Al and 4 Ru, and to Cl of the species; its own record has a doubt; its sort is unchecked against measurements", "RPBE": 0.31, "PBEsol": 0.32}, {"note": "3d5/2 of surface Ru bonded to 6 Al and 4 Ru, and to F of the species; its own record has a doubt; its sort is unchecked against measurements", "RPBE": -0.04, "PBEsol": -0.02}, {"note": "3d5/2 of surface Ru bonded to 6 Al and 4 Ru, and to Cl of the species; its sort is unchecked against measurements", "RPBE": -0.08, "PBEsol": -0.06}, {"note": "2p3/2 of surface Al bonded to 6 Ru and 3 Al, and to 2 C and W of the species; its sort is unchecked against measurements", "RPBE": 0.78, "PBEsol": 0.78}]}]}